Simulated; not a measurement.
{"formula": "MgNi2Zn2", "space_group": "P4/mbm", "property": "relaxed structure and formation energy", "method": {"name": "r²SCAN", "program": "dft", "known_error": "On alloys and other crystals with few anions or none in our tests, it missed measured formation enthalpies by 0.05 eV per atom and volumes by 1.5% on average. Its competing phases and elements may have used any of our builds. Put on one zero, their energies agreed within 0.13 meV per atom in nine of ten, but about one magnetic run in fifty ended in another state."}, "notes": ["A learned potential took the relaxation's first steps, and DFT finished it. No distortion of lower symmetry was looked for, except any that an order of spins or orbitals brings, so the crystal may be unstable against one.", "The hull is built from a list of measured and predicted phases of these elements, in the same method. Most of those were relaxed by a learned potential and then loosely by DFT, which in a few left the potential's cell as it was.", "In our tests the cohesive energies of 22 transition metals missed by 0.4 eV per atom on average, and a compound carries its elements' errors in proportion.", "The states at the Fermi level are averaged over about 0.1 eV.", "The formation energy is relative to hcp Mg, ferromagnetic fcc Ni and hcp Zn.", "Our list of phases has no other structure of this formula, so none was compared."], "values": {"formation_energy_eV_per_atom": -0.179, "energy_above_hull_meV_per_atom": 77, "cohesive_energy_eV_per_atom": 2.97, "band_gap_eV": 0.0, "states_at_fermi_level_per_eV_per_atom": 0.33, "unenhanced_sommerfeld_coefficient_mJ_per_K2_per_mol_of_atoms": 0.77, "density_g_per_cm3": 6.87, "volume_Å3_per_atom": 13.17, "magnetic_order": "none", "dimensions_of_bonding": 3, "is_polar": false, "nearest_neighbours_Å": {"Ni–Zn": 2.42, "Mg–Mg": 2.72}, "neighbours": {"Mg": "2 Mg at 2.72 Å, 4 Zn at 2.73 Å and 8 Ni at 2.92 Å", "Ni": "6 Zn (2 at 2.42 and 4 at 2.49 Å), 2 Ni at 2.72 Å and 4 Mg at 2.92 Å", "Zn": "6 Ni (2 at 2.42 and 4 at 2.49 Å), 3 Zn (1 at 2.53 and 2 at 2.72 Å) and 2 Mg at 2.73 Å"}, "lowest_mixture_of_other_formulas": [{"formula": "MgNiZn", "space_group": "Imma", "share_of_atoms": 0.6, "formation_energy_eV_per_atom": -0.257, "structure_is_by_analogy": true}, {"formula": "NiZn", "space_group": "P4/mmm", "share_of_atoms": 0.4, "formation_energy_eV_per_atom": -0.254, "structure_is_from": "the Materials Project"}], "energy_above_that_mixture_meV_per_atom": 77}, "structure": {"cell": {"a": 6.954, "c": 2.723}, "sites": [["Mg", "2a", 0, 0, 0], ["Ni", "4h", 0.1687, 0.6687, 0.5], ["Zn", "4g", 0.3716, 0.8716, 0]], "relaxed_in": "r²SCAN", "before_relaxation": {"source": "a calculated one from the Alexandria database", "space_group": "P4/mbm", "cell": {"a": 7.064, "c": 2.75}, "sites": [["Mg", "2a", 0, 0, 0], ["Ni", "4h", 0.1687, 0.6687, 0.5], ["Zn", "4g", 0.3713, 0.8713, 0]]}}, "notes_on_the_results": {"notes": ["No lower state came from starting with parallel spins."]}, "run_times": {"relaxation_and_ground_state": ["The learned potential PET-OMat, first guess at the structure, which DFT may not use (10 atoms): 7 s on 4 vCPUs (AMD EPYC).", "r²SCAN single point, 5 runs (10 atoms): from 9 s (252 k-points, light settings) to 18 s (72 k-points, spin-polarised) on 4 vCPUs (Intel Xeon), summing to 64 s.", "r²SCAN relaxation (10 atoms, 288 k-points, 7 steps): 11 s on 4 vCPUs (AMD EPYC).", "r²SCAN relaxation (10 atoms, 648 k-points, 4 steps): 12 s on 16 vCPUs (Intel Xeon).", "r²SCAN single point with band energies (10 atoms, 350 k-points, bands at 165 k-points): 9 s on 16 vCPUs (AMD EPYC).", "Together these used 11 vCPU-minutes."]}}